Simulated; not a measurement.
{"step": "SiClF2* → SiF2* + Cl*", "face": "tetragonal MoSi₂(112)", "about": "Part of a network of reactions for the thermal atomic layer deposition of MoSi2 on itself. The slab was cut from the crystal at rev-vdW-DF2's lattice (a = 3.215, c = 7.867 Å), and is 8.3 Å thick, with its lowest 57% of atoms held and Si outermost. In rev-vdW-DF2 it had the lowest surface energy of 19 endings of 9 low-index faces that aren't polar, each in its smallest cell, at chemical potentials midway between those of the film's equilibria with its two neighbouring solids. In rev-vdW-DF2's tests of this slab with Cl, CO and an adatom, a finer k-mesh than the energies' moved an energy of adsorption by up to 0.02 eV (1.8%), a wider cell (where the site was the same) by 0.03 eV (2.3%), and more held layers by 0.09 eV (7.4%), where the percentages are of those energies' mean size. Its outer atoms shift off their symmetric places, in patterns that lie within 0.02 eV a cell of one another. The film is taken to be this form of the crystal, though it may grow in another, or be amorphous.", "method": "Plane-wave PAW DFT in our DFT code. rev-vdW-DF2 made the structures and vibrations, from starts that learned potentials proposed, and r²SCAN+rVV10, optB88-vdW and RPBE are single points on those structures. optB88-vdW is close kin to rev-vdW-DF2, so their agreement shows little, and RPBE has no dispersion, so it binds large fragments too weakly. A star marks what is adsorbed. Each fragment is alone in its cell on a clean face, where a film that grows is crowded and rough. Energies are electronic, with no zero-point energy unless they say so. The slab is Mo24Si60, with its lowest 48 atoms held, in a cell of 1.24 nm² by 25 Å, with a dipole correction. Its k-mesh is 2×2 shifted for structures and 3×3 for energies, which are extrapolated from a Gaussian smearing of 0.2 eV. Each energy had a search for lower electronic states. rev-vdW-DF2's also tested for a magnet, and the other methods have spin only where it found one. Wavenumbers are with the slab held still, so by the reduced mass the stretch of a bond to one of its atoms is too low, by up to about half where that atom is much the lighter. Reactants and products are each at their lowest found, and apart, from runs that aren't among those timed here. Atoms count as bonded within 1.22 times the sum of their covalent radii plus 0.1 Å, and hollows of different stacking aren't told apart.", "search": "The learned potential PET-MAD began 18 scans and 40 guesses with the bonds half made, and refined the lowest, which it also tried at 24 other places. Another learned potential climbed from 32 copies of the lowest tops. DFT tried 3 of the lowest paths, and a lower one may exist. Moves between sites and conformers are taken to be faster than the step. One calculator jumped between all these structures, which is the likely cause of any warning on its trajectory's energy.", "known_errors": ["Against 15 barriers of small molecules on Ru, Rh, Ir and NiAl, derived from measurements (three are those of functionals that match molecular beams, one of them RPBE), the mean absolute error was 0.41 eV (46% of the mean size) in rev-vdW-DF2, 0.50 (55%) in r²SCAN+rVV10, 0.35 (39%) in optB88-vdW and 0.16 (18%) in RPBE. On average rev-vdW-DF2 put the 7 from the gas 0.56 eV (77%) too low, the 5 splittings on the surface 0.29 eV (31%) too low and the 3 recombinations 0.28 eV (22%) too high. In rev-vdW-DF2, 29 differences between them of over 0.2 eV (0.87 on average) were 58% off, and 86% had the right sign. So rev-vdW-DF2 missed our pass mark (0.2 eV and 25%, with differences under 50% off and 85% right in sign). RPBE met it. Trends between faces are barely tested. No measured case had a halogen, a precursor or a large ligand, or was on Mo or a silicide.", "A random 162 steps were searched again on PET-MAD alone, about three times as hard and from another seed. In rev-vdW-DF2 its top was over 0.1 eV lower (about 14% of a typical barrier) in 24, and that much higher in 11. Only 10 of the lower ones were converged saddles that lead to the products, and those were at most 0.5 eV lower.", "As a test of the program alone, VASP made r²SCAN+rVV10 single points on the same structures for 1099 steps of smaller fragments without spin. Its barriers differed from our DFT code's by a mean 0.004 eV (0.6% of their mean size), and by at most 0.03."], "outcome": "The top is a saddle that was converged on DFT's forces, with a negative curvature along its mode. DFT relaxations from its two sides gave the structures before and after it. Those could stop at 0.05 eV/Å, so either may be a shelf and no true minimum.", "top_above_the_reactants_eV": {"rev-vdW-DF2": 0.22, "r²SCAN+rVV10": 0.26, "optB88-vdW": 0.31, "RPBE": 0.48, "range": "0.26 eV, 82% of their mean size (0.09 eV without RPBE)"}, "reaction_energy_eV": {"rev-vdW-DF2": -0.16, "r²SCAN+rVV10": -0.2, "optB88-vdW": -0.11, "RPBE": 0.01, "range": "0.21 eV, 175% of their mean size (0.09 eV without RPBE)", "signs": "too near zero to tell"}, "rates": {"about": "By transition-state theory, at kT/h over the highest in free energy of the top and the two sides, with no tunnelling, diffusion or count of equivalent paths. Where two fragments meet, a constant is per site, and is to be multiplied by both coverages. The adsorbate's atoms vibrate harmonically on a rigid slab, with imaginary modes and those under 50 cm⁻¹ raised to that, which understates the entropy of what is loosely bound.", "°C": [200, 300, 400], "forward": {"rev-vdW-DF2_zero_point_change_to_the_top_eV": -0.02, "rev-vdW-DF2_prefactor_over_the_top_at_300_°C_per_s": "9.6e+11", "log10_rate_constant_per_s": {"rev-vdW-DF2": [9.9, 10.3, 10.5], "r²SCAN+rVV10": [9.4, 9.9, 10.2], "optB88-vdW": [8.9, 9.4, 9.8], "RPBE": [7.1, 8.0, 8.6], "range": [2.8, 2.3, 1.9], "range_without_RPBE": [1.0, 0.9, 0.7]}}, "backward": {"rev-vdW-DF2_zero_point_change_to_the_top_eV": -0.01, "rev-vdW-DF2_prefactor_over_the_top_at_300_°C_per_s": "1.4e+12", "log10_rate_constant_per_s": {"rev-vdW-DF2": [8.2, 8.9, 9.4], "r²SCAN+rVV10": [7.3, 8.1, 8.7], "optB88-vdW": [7.7, 8.5, 9.0], "RPBE": [7.2, 8.1, 8.7], "range": [1.0, 0.8, 0.7], "range_without_RPBE": [0.9, 0.8, 0.7]}}}, "in_rev-vdW-DF2": {"apart": {"SiClF2*": "Si to 1 Si", "Cl*": "Cl to 1 Si", "SiF2*": "Si to 1 Mo and 1 Si"}, "along_the_path": {"before": {"eV_against_the_top_on_the_structures_mesh": -0.04, "parting_Si2–Cl4_Å": 2.31, "bonded": "Si to 1 Mo and 2 Si; Cl to 1 Si"}, "top": {"eV_against_the_top_on_the_structures_mesh": 0.0, "parting_Si2–Cl4_Å": 2.44, "bonded": "Si to 1 Mo and 2 Si; Cl to 1 Si"}, "after": {"eV_against_the_top_on_the_structures_mesh": -0.36, "parting_Si2–Cl4_Å": 3.3, "bonded": "Si to 1 Mo and 1 Si; Cl to 1 Si"}}, "at_the_top": {"bonds_to_the_slab_Å": {"Si2–Mo(s)": [2.47], "Si2–Si(s)": [2.79, 2.81], "Cl4–Si(s)": [2.24]}, "own_bonds_Å": {"F1–Si2": 1.61, "Si2–F3": 1.61, "Si2–Cl4": 2.44}, "bader_charge_e": -0.57, "bader_charges_e": {"F1": -0.86, "Si2": 1.84, "F3": -0.86, "Cl4": -0.69}, "work_function_eV": {"clean": 4.58, "with_it": 4.92}, "d_band_centre_of_the_bonded_atoms_when_clean_eV": -0.28, "largest_move_of_a_slab_atom_Å": 0.31, "wavenumbers_cm-1": "39 63 84 107 174 182 192 227 285 362 801 842", "structure_Å": "F1 0.00 0.00 2.39; Si2 -1.16 0.60 1.44; F3 -1.81 1.74 2.37; Cl4 -2.72 -1.09 2.25; Mo(s) -1.20 0.53 -1.02; Si(s) -2.66 -1.27 0.02; Si(s) 0.88 1.96 0.06"}}, "doubts": ["Some of these results are doubtful; see the notes after them."], "notes_on_the_results": {"doubts": ["On a rigid slab the saddle has no imaginary mode, so its lowest one is left out of the rates."]}, "run_times": ["a search for a fragment's poses with the learned potential PET-MAD (88 atoms): 489 s on 16 vCPUs (AMD EPYC).", "a search for a step's saddles with the learned potential PET-MAD (88 atoms): 945 s on 16 vCPUs (AMD EPYC).", "rev-vdW-DF2 search for a saddle and its ends in our DFT code, with the learned potential PET-MAD choosing the steps, 2 runs (88 atoms): 420 to 473 s each on 16 vCPUs (AMD EPYC).", "rev-vdW-DF2 relaxation of a slab in our DFT code (84 atoms): 23 s on 16 vCPUs (AMD EPYC).", "rev-vdW-DF2 single point on a slab in our DFT code, with a search for lower electronic states, 3 runs (84 to 88 atoms): 16 to 345 s each on 16 vCPUs (AMD EPYC).", "r²SCAN+rVV10 single point on a slab in our DFT code, with a search for lower electronic states, 2 runs (84 to 88 atoms): 92 to 171 s each on 16 vCPUs (AMD EPYC).", "optB88-vdW single point on a slab in our DFT code, with a search for lower electronic states, 2 runs (84 to 88 atoms): 29 to 43 s each on 16 vCPUs (AMD EPYC).", "RPBE single point on a slab in our DFT code, with a search for lower electronic states, 2 runs (84 to 88 atoms): 29 to 41 s each on 16 vCPUs (AMD EPYC).", "searches for saddles and their ends with a learned potential, and not DFT (88 atoms): 17 s on one shared H100.", "rev-vdW-DF2 force constants of an adsorbate by finite differences in our DFT code (88 atoms): 260 s on 16 vCPUs (AMD EPYC)."]}